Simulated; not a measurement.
{"formula": "BeSe", "space_group": "F-43m", "property": "point defect", "of": {"defect": "Br on Se's site"}, "method": {"name": "r²SCAN supercell at one k-point, searched from several starting structures in PBEsol, corrected for its size, and set against HSE06's band edges", "program": "VASP 6.6.1, with our DFT code for the band edges and the permittivity, and pydefect 0.10.1 for the correction", "known_error": "Twenty donors' levels were 0.15 eV from measured ones on average, but the seven deeper than 0.1 eV were 0.4 off and the worst 1.4; formation energies were 0.5 eV off for Schottky and Frenkel pairs, nearly all in halides, and a like calculation of neutral oxygen vacancies was 0.8 eV off."}, "notes": ["Charges from +1 to −1 were calculated, in a supercell of 54 atoms whose images lie 11.0 Å apart. There, at one mean-value k-point, away from Γ, VASP relaxed eight defect structures with PBEsol, and then, with r²SCAN, the best at each charge that the defect held. A relaxation stops, often at its first step in the second functional, once it is predicted to gain under 4 meV more in the first or 8 meV in the second, and that gain is counted. One that runs out of steps may have up to 50 meV left. The size correction (after Kumagai and Oba) uses a static permittivity of 7.5.", "A DX centre isn't ruled out, since the search has missed that deep state of charge −1 in other such donors. Only the nearest neighbours are listed, so longer bonds may be left out.", "The remaining notes are on the crystal's structure and ground state.", "The gap in r²SCAN is typically 20 to 30% too narrow, by our tests."], "caution": "Some of these results are doubtful; see the notes after them.", "structure": {"cell": {"a": 5.162}, "sites": [["Be", "4a", 0, 0, 0], ["Se", "4c", 0.25, 0.25, 0.25]], "relaxed_in": "r²SCAN", "starting_structure": "a calculated one from the Materials Project"}, "values": {"stable_charges": null, "transition_levels": null, "formation_energy_with_fermi_level_at_valence_band_top_eV": null, "formation_energy_with_fermi_level_in_mid_gap_eV": null}, "ground_state": {"method": "r²SCAN", "program": "our DFT code", "energy_above_hull_meV_per_atom": 0, "magnetic_order": "none"}, "notes_on_the_results": {"notes": ["The band edges are HSE06's, by our DFT code, 3.5 eV apart. Aligned by the mean electrostatic potential, HSE06's valence-band top lies 0.33 eV below r²SCAN's, and its conduction-band bottom 0.04 eV above r²SCAN's, whose gap is 3.12 eV with the supercell's settings. Unless it is said below, a deep level stays put while those edges move, so its depth changes by that edge's shift.", "The defect's levels aren't settled, since at a charge of −1 the whole cell rearranged. Started from the same rearrangement, the perfect supercell gains nothing that matters in PBEsol, so the rearrangement is the defect's own, and reaches too far for this cell.", "The study goes on without counting those runs of the defect, so none of the numbers below is settled. As the Fermi level rises through the gap, the defect's charge goes from +1 to 0. (+1/0) is shallow: no deeper state of its electron was found, and a hydrogen-like model with a calculated band mass of 0.35 free-electron masses binds it by roughly 0.086 eV.", "At a charge of +1, it has 4 Be at 2.42 Å, where Se had 4 Be at 2.24 Å.", "Formation energy, not settled: 0.93 eV with the Fermi level in mid-gap (−0.81 eV at the valence-band top and 2.59 eV at the conduction-band bottom), under the conditions of growth that favour the defect most, with chemical potentials, counted from the elements at 0 K, of −1.74 eV for Br and −1.88 eV for Se, in equilibrium with elemental Be and solid BeBr₂ from the Materials Project. Where the energy is below zero, the defect would form until it had moved the Fermi level.", "At a charge of −1 at least one starting structure didn't settle, or rearranged the whole cell, and is left out.", "These further numbers aren't settled. Another state at a charge of −1 isn't counted, since the whole cell rearranged. If it is counted, then by r²SCAN's own states, at +1, 0 and −1, (+1/−1) lies 0.20 eV below the conduction-band bottom."]}, "run_times": {"this_property": ["Our DFT code, r²SCAN single point (2 atoms, 7×7×7 k-mesh): 6 s on 4 vCPUs (Intel Xeon).", "Our DFT code, HSE06 single point with band energies (2 atoms, 5×5×5 k-mesh, bands at 2 k-points): 7 s on 16 vCPUs (Intel Xeon).", "Our DFT code, r²SCAN single point with band energies (2 atoms, 8×8×8 k-mesh, bands at 4 k-points): 5 s on 4 vCPUs (Intel Xeon).", "Our DFT code, r²SCAN DFPT Γ-point phonons, permittivity and Born charges with their ground state (2 atoms, 7×7×7 k-mesh, 7×7×7 k-mesh for the density and further k-points of its own for the field's response): 4 s on 4 vCPUs (AMD EPYC).", "pydefect, finite-size charge corrections, 9 runs: 2 to 3 s each on 4 vCPUs (AMD EPYC), summing to 20 s.", "Its runs, timed or not, include those on the perfect crystal, and any on an element, but not those behind its hull of competing phases."]}}